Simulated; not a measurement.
{"formula": "MnAu14Al", "space_group": "P4/mmm", "property": "orbital make-up of the electronic states", "method": {"name": "r²SCAN, with Löwdin's projections of the states", "program": "our DFT code", "known_error": "In our tests on 61 crystals, our DFT code and VASP agreed within 0.05 eV on a centre and 1 point on a share nine times in ten, but another choice of orbitals often changes a share by 10 to 60% of itself, and typically moves a centre by 0.1 eV, or by 0.3 for an early metal's d and 0.7 for a metal's p."}, "notes": ["Our DFT code projects the states on free atoms' orbitals, made orthogonal by Löwdin's method, and our own script averages over energy, so counts and shares are approximate.", "A shell's centre is the mean energy of the middle 80% of its filled states, over all its element's atoms, and its marks are the means around their 10% and 90% points. Its count includes its share of the bonds, so a formally empty shell has one too.", "Energies are from the Fermi level, and states are counted down to −12 eV, or −17 for Al 3p. A shell may have gaps between its marks, so its centre is a mean and needn't be a level. Weight in a distant band can pull a mark far out, and the centre too.", "Densities of states are of both spins, and are converged to about 5%, except beside narrow peaks and in dips. Those at the Fermi level are averaged over about 0.1 eV, so beside a steep edge they take in its tail.", "These states are calculated without spin–orbit coupling, which would split Au 5d.", "The remaining notes are on the crystal's structure and ground state.", "r²SCAN can give a metal moments that are too large, or that the real one lacks, and can choose the wrong order."], "caution": "Some of these results are doubtful; see the notes after them.", "values": {"filled_shells": {"Mn 3d": {"electrons_per_atom": 5.4, "centre_eV": -3.71, "lower_mark_eV": -5.8, "upper_mark_eV": -2.2}, "Au 5d": {"electrons_per_atom": 9.7, "centre_eV": -4.56, "lower_mark_eV": -6.6, "upper_mark_eV": -2.5}, "Al 3p": {"electrons_per_atom": 2.6, "centre_eV": -4.5, "lower_mark_eV": -7.9, "upper_mark_eV": -0.5}}, "states_at_the_fermi_level_per_eV_per_atom": 0.31, "mean_states_per_eV_per_atom_in_ranges_from_the_fermi_level": {"−1.5 to 0 eV": 0.28, "−0.3 to 0 eV": 0.34, "0 to 0.3 eV": 0.27, "0 to 1.5 eV": 0.31}, "shares_at_the_fermi_level_percent": {"Au 5d": 27, "Al 3p": 9, "Mn 3d": 6, "the rest": 58}, "states_at_the_fermi_level_per_eV_per_atom_of_its_element": {"Mn 3d": 0.28, "Au 5d": 0.096, "Al 3p": 0.45}}, "structure": {"cell": {"a": 5.788, "c": 8.223}, "sites": [["Mn", "1a", 0, 0, 0], ["Au", "1b", 0, 0, 0.5], ["Au", "1d", 0.5, 0.5, 0.5], ["Au", "2e", 0, 0.5, 0.5], ["Au", "2f", 0, 0.5, 0], ["Au", "8r", 0.2511, 0.2511, 0.2417], ["Al", "1c", 0.5, 0.5, 0]], "relaxed_in": "r²SCAN", "starting_structure": "a calculated one from the Alexandria database"}, "ground_state": {"method": "r²SCAN", "program": "our DFT code", "energy_above_hull_meV_per_atom": 22, "magnetic_order": "antiferromagnetic"}, "notes_on_the_results": {"notes": ["Within 1.5 eV of the Fermi level the density of states, per eV and atom and averaged over about 0.1 eV, is highest (0.39) at the upper end of that range. Within 1.5 eV of the Fermi level it is lowest (0.21) at −0.90 eV.", "The rest of the states lies in shells that aren't named, such as most elements' outer s, or in no orbital, as between the atoms. At the Fermi level it is so large that the named shells are a poor description. Most metals' empty p shells aren't projected on, so their neighbours' counts and shares take in part of that weight.", "The remaining notes are on the crystal's structure and ground state.", "The crystal's relaxation began in space group Amm2 with 16 atoms in the primitive cell, and ended within 0.03 Å of the higher symmetry of space group P4/mmm."]}, "run_times": {"this_property": ["Our DFT code, r²SCAN single point with density of states (32 atoms, 5×5×5 k-mesh, 9×9×9 k-mesh for the density of states, spin-polarised): 7.6 min on 16 vCPUs (AMD EPYC)."]}}